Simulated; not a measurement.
{"formula": "Cd4BeS5", "space_group": "I-4", "property": "point defect", "of": {"defect": "interstitial Be"}, "method": {"name": "HSE06 supercell at one k-point, with the atoms held where r²SCAN left them after a search in PBEsol, and corrected for its size", "program": "VASP 6.6.1, with our DFT code for the band gap and the permittivities, and pydefect 0.10.1 for the correction"}, "notes": ["Charges from +2 to 0 were calculated, in a supercell of 50 atoms whose images lie 10.6 Å apart. There, at one mean-value k-point, away from Γ, VASP relaxed seven defect structures with PBEsol, and then, with r²SCAN, the best at each charge that the defect held. A relaxation stops, often at its first step in the second functional, once it is predicted to gain under 4 meV more in the first or 8 meV in the second, and that gain is counted. One that runs out of steps may have up to 50 meV left. The size correction (after Kumagai and Oba) uses a static permittivity of 9.1.", "Only its likeliest places were calculated, so a lower one may have been missed. Only the nearest neighbours are listed, so longer bonds may be left out.", "The remaining notes are on the crystal's structure and ground state.", "The gap in r²SCAN is typically 20 to 30% too narrow, by our tests."], "caution": "Some of these results are doubtful; see the notes after them.", "structure": {"cell": {"a": 8.922, "c": 5.691}, "sites": [["Cd", "8g", 0.1045, 0.2902, 0.4999], ["Be", "2a", 0, 0, 0], ["S", "2c", 0, 0.5, 0.25], ["S", "8g", 0.0837, 0.8217, 0.786]], "relaxed_in": "r²SCAN", "starting_structure": "a calculated one, made by putting other elements into a structure from the Materials Project or the Crystallography Open Database and relaxing it with the learned potential PET-OMat"}, "values": {"host_band_gap_eV": 2.6, "stable_charges": [2, 1, 0], "further_charges_may_be_stable": true, "transition_levels": [{"charges": "+2/+1", "above_valence_band_eV": 2.47, "below_conduction_band_eV": 0.13, "kind": "shallow donor"}, {"charges": "+1/0", "above_valence_band_eV": 2.56, "below_conduction_band_eV": 0.03, "kind": "shallow donor"}]}, "ground_state": {"method": "r²SCAN", "program": "our DFT code", "energy_above_hull_meV_per_atom": 25, "magnetic_order": "none"}, "notes_on_the_results": {"notes": ["VASP then ran HSE06 on three of the defect's structures and on the perfect cell, with the atoms held. Those are the states that were stable in r²SCAN or might become so, and the hybrid hasn't tested any other charge. The valence-band top is the perfect cell's highest level, moved by r²SCAN's step from its k-point to the true top, and the gap of 2.6 eV is HSE06's by our DFT code.", "As the Fermi level rises through the gap, the defect's charge goes from +2 to +1, then 0. (+2/+1) is shallow: no deeper state of its electron was found, and a hydrogen-like model with a calculated band mass of 0.2 free-electron masses binds it by roughly 0.13 eV. (+1/0) is shallow: no deeper state of its electron was found, and a hydrogen-like model with a calculated band mass of 0.2 free-electron masses binds it by roughly 0.033 eV. No negative state was found to be stable in the gap.", "Counting from the valence-band top, the study from r²SCAN's energies, in the same gap, has (+2/+1) shallow, about 0.13 eV from the conduction-band bottom by a hydrogen-like model; (+1/0) shallow, about 0.033 eV from the conduction-band bottom by a hydrogen-like model.", "At a charge of +2, it has 4 S at 2.18 Å.", "In HSE06 some of the charge is in a band at a charge of +1, so that state is left out.", "No run was made at a negative charge, since the search stops where PBEsol shows no level of the defect's own for more electrons, so such a state isn't ruled out.", "These further numbers aren't settled. A state at a charge of +1 isn't counted, since some of the charge is in a band. If it is counted, then by HSE06's own states, at +2, +1 and 0, (+2/+1) lies 0.20 eV inside the conduction band. The energy of so spread an electron depends on the cell. At its one k-point, the perfect crystal's lowest empty level lies 0.87 eV above the conduction-band bottom, and the electron gains up to 0.12 eV by exchange with itself.", "A shallow level's depth isn't the hybrid's own, since the model takes its mass and permittivity from the study in r²SCAN. HSE06 often makes so wide a gap too narrow, by a few tenths of an eV or, in the widest, by over 2 eV, so levels may lie further from one edge or both than is given, and one just inside the true gap may be missed."], "on_the_method": {"known_error": "This sort of defect wasn't checked systematically, but donors' levels deeper than 0.1 eV were 0.3 eV from measured ones on average, and anion vacancies' 0.5 eV."}}, "run_times": {"this_property": ["Our DFT code, r²SCAN single point (10 atoms, 45 k-points): 7 s on 4 vCPUs (Intel Xeon 6975P-C).", "Our DFT code, HSE06 single point (10 atoms, 45 k-points): 35 s on 16 vCPUs (AMD EPYC).", "Our DFT code, r²SCAN single point with band energies (10 atoms, 5×5×5 k-mesh, bands at 4 k-points): 13 s on 4 vCPUs (AMD EPYC).", "Our DFT code, r²SCAN DFPT Γ-point phonons, permittivity and Born charges with their ground state (10 atoms, 81 k-points, further k-points of its own for the field's response): 49 s on 16 vCPUs (AMD EPYC).", "pydefect, finite-size charge corrections, 8 runs: 2 to 3 s each on 4 vCPUs, summing to 20 s.", "Its runs, timed or not, include those on the perfect crystal, and the semilocal search for the defect's structures."]}}